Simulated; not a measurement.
{"formula": "Al2SbAs", "space_group": "I-42d", "property": "point defect", "of": {"defect": "O on Sb's site"}, "method": {"name": "r²SCAN+rVV10 supercell at one k-point, searched from several starting structures in PBEsol, corrected for its size, and set against HSE06's band edges", "program": "VASP 6.6.1, with our DFT code for the band edges and the permittivity, and pydefect 0.10.1 for the correction", "known_error": "Twenty donors' levels were 0.15 eV from measured ones on average, but the seven deeper than 0.1 eV were 0.4 off and the worst 1.4; formation energies were 0.5 eV off for Schottky and Frenkel pairs, nearly all in halides, and a like calculation of neutral oxygen vacancies was 0.8 eV off."}, "notes": ["Charges from +1 to −3 were calculated, in a supercell of 48 atoms whose images lie 11.1 Å apart. There, at one mean-value k-point, away from Γ, VASP relaxed 16 defect structures with PBEsol, and then, with r²SCAN+rVV10, the best at each charge that the defect held. A relaxation stops, often at its first step in the second functional, once it is predicted to gain under 4 meV more in the first or 8 meV in the second, and that gain is counted. One that runs out of steps may have up to 50 meV left. The size correction (after Kumagai and Oba) uses a static permittivity of 11.0 to 11.1 by axis.", "O₂ is taken as no richer than at 1000 K and 1 bar, and all else is at 0 K.", "The remaining notes are on the crystal's structure and ground state.", "The gap in r²SCAN+rVV10 is typically 20 to 30% too narrow, by our tests.", "With spin–orbit coupling a gap in r²SCAN+rVV10 is usually too narrow, so it needn't be nearer the real one than the gap without."], "caution": "Some of these results are doubtful; see the notes after them.", "structure": {"cell": {"a": 5.914, "c": 11.784}, "sites": [["Al", "8d", 0.2763, 0.25, 0.125], ["Sb", "4a", 0, 0, 0], ["As", "4b", 0, 0, 0.5]], "relaxed_in": "r²SCAN+rVV10", "starting_structure": "a calculated one from the Alexandria database"}, "values": {"host_band_gap_eV": 1.83, "stable_charges": [1, -1], "further_charges_may_be_stable": true, "transition_levels": [{"charges": "+1/-1", "above_valence_band_eV": 0.92, "below_conduction_band_eV": 0.91}], "formation_energy_with_fermi_level_at_valence_band_top_eV": {"+1": 2.52, "0": 3.46, "-1": 4.36, "-2": 6.39, "-3": 8.41}, "formation_energy_with_fermi_level_in_mid_gap_eV": 3.43, "growth_for_these_energies": {"favours_the_defect": "most", "chemical_potentials_from_elements_at_0_K_eV": {"O": -5.62, "Sb": -0.47}, "in_equilibrium_with": ["the phases into which the crystal would decompose, in its place", "elemental Al", "solid AlAs from the Materials Project", "solid Al₂O₃ from the Materials Project"]}, "capture_of_a_carrier": {"charge_before": 0, "captures": "electron", "zero_phonon_line_eV": 0.93, "relaxation_energy_eV": 0.71, "mean_phonon_energy_meV": 18, "huang_rhys_factor": 39.5, "classical_barrier_to_nonradiative_capture_eV": 0.02, "emission_peak_if_radiative_eV": null, "emission_width_at_300_K_eV": null}}, "ground_state": {"method": "r²SCAN+rVV10", "program": "our DFT code", "energy_above_hull_meV_per_atom": 18, "magnetic_order": "none"}, "notes_on_the_results": {"notes": ["Aligned by the mean electrostatic potential, HSE06's valence-band top lies 0.22 eV below r²SCAN+rVV10's, and its conduction-band bottom 0.11 eV above r²SCAN+rVV10's, whose gap is 1.50 eV with the supercell's settings. These values leave out spin–orbit coupling, which narrows the ground state's gap by 0.14 eV. Unless it is said below, a deep level stays put while those edges move, so its depth changes by that edge's shift.", "The level (+1/−1) takes more than one electron at once, but there the charge 0 lies 0.02 eV higher, so near that a negative U isn't shown.", "At a charge of +1, it has 3 Al at 1.95 Å, where Sb had 4 Al at 2.65 Å (of which 1 Al is now 3.84 Å away), and lies 0.6 Å off the site. At a charge of −1, it has 3 Al at 1.85 to 2.00 Å, where Sb had 4 Al at 2.65 Å (of which 1 Al is now 3.26 Å away), and lies 0.9 Å off the site, and one Al atom has moved 1.1 Å towards the defect's site.", "At a charge of −3 it or the atoms near it can rearrange, but the best such structure that was found misses being stable by 0.39 eV where it comes nearest: it has 2 Al at 1.73 Å, where Sb had 4 Al at 2.65 Å (of which 2 Al are now 3.14 to 3.31 Å away), and lies 1.4 Å off the site, and 2 Al atoms have moved 1.0 to 1.2 Å towards the defect's site.", "These energies put the crystal 18 meV per atom above its competing phases of other formulas, which is within the functional's error, so it is taken as level with them, which narrows the chemical potentials' range or fixes them.", "At a charge of 0 the defect can capture an electron from the conduction-band bottom, which frees 0.93 eV. The atoms then move, by 6.3 amu^½ Å in mass-weighted distance, and give 0.71 eV to phonons, so the emission peaks at 0.22 eV. Of that relaxation, 0.04 eV is the correction for the cell's size, mostly for the ions' polarisation beyond it. The motion and its forces are only those within the cell. By the forces that set off that motion, the phonons' mean energy is 18 meV, and so the Huang–Rhys factor is 40. That makes the band 0.27 eV wide at half its height in the cold, and 0.46 eV at 300 K. The two states' parabolas cross 0.02 eV up, which is the classical barrier to capture without light. Any error in HSE06's gap passes into these energies. This capture is at the level (0/−1), 0.90 eV above the valence-band top and 0.93 eV below the conduction-band bottom. That isn't among the levels above, since the state at a charge of 0 misses being stable by 0.02 eV where it comes nearest. In that state, with one unpaired electron and 37% of the atoms' spin on one Al, it has 3 Al at 1.91 to 1.94 Å, where Sb had 4 Al at 2.65 Å (of which 1 Al is now 3.38 Å away), and lies 0.7 Å off the site. Stiff modes rule the phonons' mean energy, so the Huang–Rhys factor is a lower bound. By these energies so much of what the capture frees goes to phonons that it would hardly give light, so its peak and width are only for information. In our tests in GaN, this method's emission peaks were 0.15 to 0.9 eV too low.", "The size correction reaches 2.0 eV, so the energy at a charge of −3 is less sure. Only the nearest neighbours are listed, so longer bonds may be left out."]}, "run_times": {"this_property": ["Our DFT code, r²SCAN single point, 2 runs (8 atoms): 6 s (75 k-points) and 6 s (200 k-points) on 4 vCPUs.", "Our DFT code, r²SCAN single point with band energies, 3 runs (8 atoms): from 7 s (75 k-points, bands at 49 k-points) to 8 s (5×5×5 k-mesh, bands at 4 k-points) on 4 vCPUs, summing to 22 s.", "Our DFT code, HSE06 single point with band energies (8 atoms, 75 k-points, bands at 2 k-points): 37 s on 16 vCPUs (AMD EPYC).", "Our DFT code, r²SCAN DFPT Γ-point phonons, permittivity and Born charges with their ground state (8 atoms, 75 k-points, 7×7×7 k-mesh for the density and further k-points of its own for the field's response): 34 s on 16 vCPUs (AMD EPYC).", "pydefect, finite-size charge corrections, 19 runs: 2 to 4 s each on 4 vCPUs (AMD EPYC), summing to 46 s.", "Its runs, timed or not, include those on the perfect crystal, and any on an element, but not those behind its hull of competing phases."]}}